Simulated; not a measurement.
{"formula": "Na3MgMn2O6", "space_group": "P1", "property": "magnetic ground state among collinear orders", "method": {"name": "r²SCAN+U (U = 1.7 eV on Mn)", "program": "dft", "known_error": "On oxides and halides with a U in our tests, it told rightly whether a magnet has a net moment or is an antiferromagnet in 158 of 184, missed measured ordered moments by 0.3 μB on average, and gave an order to 10 of 11 that really have none. Its competing phases and elements may have used any of our builds. Put on one zero, their energies agreed within 0.13 meV per atom in nine of ten, but about one magnetic run in fifty ended in another state."}, "notes": ["The moments are spins alone, and a site's is that within a sphere whose radius is about 0.4 of its atom's shortest bond.", "A label such as Mn1 counts that element's sites, in the structure's order.", "In our tests on oxides, the gap in r²SCAN with a U missed measured ones by 0.5 eV on average, and was about as often too wide as too narrow."], "caution": "Some of these results are doubtful; see the notes after them.", "values": {"magnetic_order": "antiferromagnetic", "kind_of_order_is_decided_in_this_method": true, "net_moment_μB_per_formula_unit": 0.0, "site_moments_μB": {"Mn1": [3.37, -3.37], "Mn2": [2.66, -2.66], "O2": [0.04, -0.04], "O4": [0.06, -0.06], "O5": [0.06, -0.06], "O6": [0.04, -0.04]}, "list_of_orders": [{"order": "the ground state's order (spins opposed in all of the Mn1–Mn2 pairs at 2.95 Å, none at 3.02 Å, none at 5.55 Å and all at 5.62 Å)", "energy_meV_per_magnetic_atom": -5.7}, {"order": "spins opposed in all of the Mn1–Mn2 pairs at 2.95 Å, none at 3.02 Å, all at 5.55 Å and none at 5.62 Å", "energy_meV_per_magnetic_atom": -5.7}, {"order": "parallel spins", "energy_meV_per_magnetic_atom": 0}, {"order": "spins opposed in none of the Mn1–Mn2 pairs at 2.95 Å, none at 3.02 Å, all at 5.55 Å and all at 5.62 Å", "energy_meV_per_magnetic_atom": 0.5}]}, "structure": {"cell": {"a": 5.139, "b": 5.145, "c": 5.557, "alpha": 72.52, "beta": 80.84, "gamma": 61.85}, "sites": [["Na", "1a", 0, 0, 0], ["Na", "1a", 0.3287, 0.3361, -0.0006], ["Na", "1a", 0.6676, 0.6698, 0.992], ["Mg", "1a", 0.9978, 0.5015, 0.4976], ["Mn", "1a", 0.3354, 0.8394, 0.4971], ["Mn", "1a", 0.669, 0.1745, 0.4967], ["O", "1a", 0.3526, 0.0903, 0.6939], ["O", "1a", 0.3565, 0.5578, 0.3074], ["O", "1a", 0.6513, 0.9216, 0.3022], ["O", "1a", 0.6746, 0.4008, 0.7063], ["O", "1a", 0.9681, 0.2506, 0.2865], ["O", "1a", 0.9918, 0.7971, 0.6859]], "relaxed_in": "r²SCAN+U (U = 1.7 eV on Mn)", "starting_structure": "a guess, made by putting other elements into another crystal's structure, and relaxing or resizing it with learned potentials"}, "ground_state": {"method": "r²SCAN+U", "program": "dft", "energy_above_hull_meV_per_atom": 0}, "notes_on_the_results": {"notes": ["By their coarse meshes of k-points, the list's energies can be several meV off.", "Spins are opposed in all of the Mn1–Mn2 pairs at 2.95 Å and in none at 3.02 Å. The spins form (111) layers 1.3 to 2.6 Å apart, two up and two down.", "This is the lowest state found from 16 collinear starts. The list's distances and energies, per Mn, are from rougher runs with fewer k-points, on the structure relaxed from parallel spins. With the two compared states relaxed and with the full k-points, this state lies 6.0 meV per Mn below parallel spins. The list leaves out further states, from +2.6 up.", "The electrons with a U may settle in several states, and this is the lowest that a search found in this cell."]}}